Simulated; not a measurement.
{"formula": "Ca6HfO8", "space_group": "Fm-3m", "property": "refractive index and optical absorption", "method": {"name": "r²SCAN by independent particles, moved to HSE06's gap, without excitons, local fields, phonons or spin–orbit coupling", "program": "dft", "known_error": "In our tests on 54 crystals with direct gaps over 1.2 eV, it missed the refractive index measured below the gap by 3% on average, while Abbe numbers were about a quarter too high, and absorption near the edge was often only half the measured."}, "notes": ["The remaining notes are on the crystal's structure and ground state.", "The gap in r²SCAN is typically 20 to 30% too narrow, by our tests."], "caution": "Some of these results are doubtful; see the notes after them.", "values": {"refractive_index_at_long_wavelengths": 1.81, "electronic_permittivity": 3.26, "refractive_index_at_589_nm": 1.83, "abbe_number": 45, "onset_of_direct_absorption_at_1_per_μm_eV": 6.22, "onset_above_band_gap_eV": 0.37, "onset_of_direct_absorption_at_10_per_μm_eV": 6.35, "direct_absorption_at_589_nm_per_μm": 0, "efficiency_of_an_ideal_solar_cell_0.5_μm_thick_by_direct_absorption_percent": 0.0}, "structure": {"cell": {"a": 9.529}, "sites": [["Ca", "24d", 0, 0.25, 0.25], ["Hf", "4a", 0, 0, 0], ["O", "8c", 0.25, 0.25, 0.25], ["O", "24e", 0.2202, 0, 0]], "relaxed_in": "r²SCAN", "starting_structure": "a calculated one from the Materials Project"}, "ground_state": {"method": "r²SCAN", "program": "dft", "energy_above_hull_meV_per_atom": 12, "magnetic_order": "none"}, "notes_on_the_results": {"notes": ["Every transition is moved up by 1.15 eV, which makes the least direct gap 5.85 eV, as in HSE06. That is also its band gap.", "The transition across r²SCAN's least direct gap, at Γ, is weak: its Kane energy 2|p|²/m is 0.03 eV, as a mean over polarisations. Several states lie at each end, and the Kane energy is summed over those at one end. The first transition at that point whose mean Kane energy is 1 eV or more lies 0.41 eV higher.", "Direct absorption that is under 1 per μm, but can still matter in a thick piece, begins at the least direct gap of 5.85 eV.", "Up to 13 eV, the mean ε₂, smoothed, has peaks of 3.3 at 7.5 eV, 5.0 at 10.4 eV and 5.2 at 11.4 eV.", "Spin–orbit coupling, which is left out, narrows the least direct gap by 0.06 eV, and may move the onsets by as much.", "The onsets share the error of HSE06's gap. In our tests on crystals other than halides to which it gave 4 to 6 eV, HSE06 missed 14 measured band gaps by 0.4 eV on average, nearly always too narrow, and 28 edges of absorption by as much, either way."]}, "run_times": {"this_property": ["HSE06 single point (15 atoms, 3×3×3 k-mesh): 10 s on 16 vCPUs (AMD EPYC).", "r²SCAN single point with independent-particle optics, 2 runs (15 atoms, 5×5×5 k-mesh): 9 s (1 k-point for the optics, 65 empty bands) and 57 s (82 empty bands) on 4 vCPUs (AMD EPYC).", "Together these used 7.1 vCPU-minutes."]}}